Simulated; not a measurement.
{"formula": "UNpN2", "space_group": "R-3m", "property": "relaxed structure and formation energy", "method": {"name": "r²SCAN", "program": "dft", "known_error": "On compounds of Pa to Cm in our tests, with or without rVV10, it missed over 50 measured formation enthalpies by 0.07 to 0.08 eV per atom and 147 volumes by 2.2% on average."}, "notes": ["A learned potential took the relaxation's first steps, and DFT finished it. No distortion of lower symmetry was looked for, except any that an order of spins or orbitals brings, so the crystal may be unstable against one.", "The values with spin–orbit coupling rest on a further run, with no atom moved and the spins started along c. All the others leave it out. With Pa to Cm we haven't tested the coupling's effect on the formation energy against measurement, and it can differ much between functionals and between programs.", "The hull is built from a list of measured and predicted phases of these elements, in the same method. Most of those were relaxed by a learned potential and then loosely by DFT, which in a few left the potential's cell as it was.", "In our tests the cohesive energies of Th to Cm missed by up to 1 eV per atom.", "The states at the Fermi level are averaged over about 0.1 eV.", "Our list of phases has no other structure of this formula, so none was compared.", "A partly filled 5f shell has several states in r²SCAN, and a calculation can end in one that is up to 0.1 eV per atom above the lowest, with another gap and another ranking of the magnetic orders. In our tests, r²SCAN's volumes for metals with moments on uranium, plutonium or americium ran from 6% too small to 15% too large. In our tests against measurement, r²SCAN bound U₂N₃ too strongly, by 0.12 to 0.15 eV per atom, though it had UN's formation energy right.", "The moments on uranium and neptunium are the spins alone, without the orbital moment, which opposes the spin and is usually as large or larger. The real moments on uranium and neptunium, and their order, may be quite different, and in many such metals they vanish.", "Uranium and neptunium have no stable isotopes, so this crystal is radioactive.", "DFT can miss strong correlation in the 5f bands of uranium and neptunium, so the real states at the Fermi level may be quite different.", "r²SCAN can give a metal moments that are too large, or that the real one lacks, and can choose the wrong order."], "caution": "Some of these results are doubtful; see the notes after them.", "structure": {"cell": {"a": 3.48, "c": 16.873}, "sites": [["U", "3a", 0, 0, 0], ["Np", "3b", 0, 0, 0.5], ["N", "6c", 0, 0, 0.2542]], "relaxed_in": "r²SCAN", "before_relaxation": {"source": "a calculated one from the Open Quantum Materials Database", "left_out_as_compressed": true, "compared_with": "the relaxed cell, which is over 3% larger"}}, "values": {"formation_energy_eV_per_atom": -1.55, "energy_above_hull_meV_per_atom": 0, "cohesive_energy_eV_per_atom": 6.4, "band_gap_eV": 0.0, "states_at_fermi_level_per_eV_per_atom": 0.53, "unenhanced_sommerfeld_coefficient_mJ_per_K2_per_mol_of_atoms": 1.26, "density_g_per_cm3": 14.16, "volume_Å3_per_atom": 14.74, "magnetic_order": "antiferromagnetic", "kind_of_order_is_decided_in_this_method": true, "net_moment_μB_per_formula_unit": 0.0, "formation_energy_with_spin_orbit_eV_per_atom": -1.583, "band_gap_with_spin_orbit_eV": 0.0, "states_at_fermi_level_with_spin_orbit_per_eV_per_atom": 0.82, "dimensions_of_bonding": 3, "is_polar": false, "nearest_neighbours_Å": {"U–N": 2.41, "Np–N": 2.49}, "neighbours": {"U": "6 N at 2.41 Å, 6 Np at 3.46 Å and 6 U at 3.48 Å [UN₆ octahedron]", "Np": "6 N at 2.49 Å, 6 U at 3.46 Å and 6 Np at 3.48 Å [NpN₆ octahedron]", "N": "3 U at 2.41 Å and 3 Np at 2.49 Å"}, "lowest_mixture_of_other_formulas": [{"formula": "UNp2N3", "space_group": "Pnma", "share_of_atoms": 0.6, "formation_energy_eV_per_atom": -1.555, "structure_is_by_analogy": true}, {"formula": "U3NpN4", "space_group": "P2/c", "share_of_atoms": 0.4, "formation_energy_eV_per_atom": -1.53, "structure_is_from": "Alexandria"}], "energy_above_that_mixture_meV_per_atom": -5}, "notes_on_the_results": {"notes": ["Through its 6 N, U shares edges with 6 U and 6 Np, and corners with 6 Np. Through its 6 N, Np shares edges with 6 U and 6 Np, and corners with 6 U.", "The formation energy is relative to α-U, α-Np and N₂ molecules.", "The relaxed crystal is itself among the listed phases, one built by analogy with a form of UPuN₂.", "In its magnetic order, a distortion strains the crystal by up to 1.1%, which is averaged out in the structure that is given.", "Spin–orbit coupling's change in the states at the Fermi level is so large that it may come from a sharp peak in the density of states, and is then unreliable."]}, "run_times": {"relaxation_and_ground_state": ["The learned potential PET-OMat, first guess at the structure, which DFT may not use (4 atoms): 6 s on 4 vCPUs (Intel Xeon).", "r²SCAN single point, 13 runs: from 8 s (4 atoms, 500 k-points, light settings) to 3.1 min (8 atoms, 300 k-points, spin-polarised, light settings) on 4 vCPUs (Intel Xeon), summing to 12 min.", "r²SCAN single point, 4 runs (spin-polarised): from 59 s (8 atoms, 686 k-points) to 4.0 min (16 atoms, 400 k-points, light settings) on 16 vCPUs (Intel Xeon), summing to 11 min.", "r²SCAN relaxation (4 atoms, 864 k-points, spin-polarised, 7 steps): 3.2 min on 4 vCPUs (Intel Xeon).", "r²SCAN relaxation, 2 runs (spin-polarised): 3.9 min (4 atoms, 4,000 k-points, 6 steps) and 14 min (8 atoms, 336 k-points, 8 steps) on 16 vCPUs (Intel Xeon).", "r²SCAN relaxation, with its SCF unconverged (8 atoms, 336 k-points, spin-polarised, 2 steps): 4.1 min on 16 vCPUs (Intel Xeon).", "r²SCAN single point with band energies (8 atoms, 686 k-points, bands at 514 k-points, spin-polarised): 2.0 min on 16 vCPUs (Intel Xeon).", "r²SCAN single point with density of states (8 atoms, 150 k-points, 1,200-point k-mesh for the density of states, spin-polarised): 53 s on 16 vCPUs (Intel Xeon).", "r²SCAN+SOC single point with density of states (8 atoms, 150 k-points, 1,200-point k-mesh for the density of states): 4.3 min on 16 vCPUs (Intel Xeon).", "Together these used 12 vCPU-hours."]}}